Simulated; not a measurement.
{"formula": "Cu2MoS4", "space_group": "P-42m", "property": "lattice thermal conductivity", "of": {"temperature_K": 300}, "method": {"name": "the phonons' Boltzmann equation with three-phonon, four-phonon and isotope scattering, and wave-like tunnelling between branches, on forces from r²SCAN+rVV10", "program": "The DFT code, phono3py 4.13 and FourPhonon 1.3, with our own scripts for the force constants", "known_error": "In our test of r²SCAN+rVV10 near 300 K on 14 crystals of layers or chains, and none of molecules, it was typically a factor of 1.4 from the measured value, and mostly too high."}, "notes": ["The crystal is taken as perfectly ordered, and any mixing of its elements on one kind of site, as in a solid solution, would usually lower the conductivity, and greatly if their masses differ widely.", "The conductivity is a mean over directions, for the perfect lattice as it is at 0 K, whether or not that survives to this temperature.", "The force constants were fitted to the forces in 148 randomly displaced supercells, with Born charges found by perturbation theory with r²SCAN.", "Across weak bonds the value is the least sure: in three layered crystals, other random supercells moved it by 11 to 24%, and the ratio of the best direction to the worst by up to 37%.", "The strongest bonds set the cubic forces' share, which says little of a loosely held atom.", "The carriers' medians are weighted by the heat that each mode carries, and that of the free path needn't be the product of the other two. These medians follow whichever modes still carry the heat, so more scattering can raise them.", "The carriers' speed along a direction is only its part that way, and the figures that name no direction are of the mean.", "Branches are counted from the lowest at each wavevector.", "The phonons' mesh has 1,573 wavevectors, and a listed mode's share of the heat is that of all its equivalent wavevectors together. The modes nearest Γ also stand for the longer waves that the mesh misses, so their shares, and those of the lowest frequencies, depend on the mesh.", "Tunnelling between branches is in the conductivity, and is left out of the shares of the heat and of the medians.", "Wavevectors q are in the reciprocal axes of the conventional cell.", "The remaining notes are on the crystal's structure and ground state.", "r²SCAN+rVV10 puts Cu's and Ag's filled d levels too high, so such a compound's gap is typically 0.6 to 1.1 eV too narrow, and can close."], "values": {"conductivity_W_per_m_K": 7.4, "conductivity_by_axis_W_per_m_K": {"a": 10, "b": 10, "c": 1.7}, "isotopically_pure_conductivity_W_per_m_K": 7.5, "conductivity_in_100_nm_grains_W_per_m_K": 4.9, "conductivity_by_axis_within_one_100_nm_grain_W_per_m_K": {"a": 6.8, "b": 6.8, "c": 0.98}, "frequency_below_which_heat_is_carried_in_100_nm_grains_cm-1": {"50%": 62, "90%": 136}, "percent_of_heat_by_the_lowest_three_branches_in_100_nm_grains": 65, "lattice_thermal_diffusivity_mm2_per_s": 4.3, "isochoric_heat_capacity_MJ_per_m3_K": 1.73, "heat_carriers": {"median_free_path_nm": 44, "median_speed_km_per_s": 2.4, "median_lifetime_ps": 16, "percent_of_heat_capacity_that_carries_half_the_heat": 2.5}, "heat_carriers_along_the_best_direction": {"median_speed_km_per_s": 2.2, "median_lifetime_ps": 16, "percent_of_heat_capacity_that_carries_half_the_heat": 1.5}, "heat_carriers_along_the_worst_direction": {"median_speed_km_per_s": 1.3, "median_lifetime_ps": 34, "percent_of_heat_capacity_that_carries_half_the_heat": 0.32}, "frequency_below_which_heat_is_carried_cm-1": {"50%": 53, "90%": 127}, "percent_of_heat_by_frequency_cm-1": {"0 to 20": 7, "20 to 40": 27, "40 to 60": 23, "60 to 80": 17, "80 to 100": 6, "100 to 120": 8, "120 to 140": 6, "140 to 160": 2, "over 160": 4}, "percent_of_heat_by_branch": {"1": 18, "2": 27, "3": 30, "4": 5, "5": 9, "6": 5, "7 to 21": 7}, "modes_that_carry_the_most_heat": [{"branch": 3, "at": "q = (1/11, 0, 1/13)", "equivalent_wavevectors": 8, "frequency_cm-1": 32, "speed_km_per_s": 5.1, "lifetime_ps": 40, "percent_of_heat": 3.2}, {"branch": 2, "at": "q = (1/11, 0, 0)", "equivalent_wavevectors": 4, "frequency_cm-1": 13, "speed_km_per_s": 2.2, "lifetime_ps": 260, "percent_of_heat": 2.4}, {"branch": 3, "at": "q = (1/11, 1/11, 1/13)", "equivalent_wavevectors": 8, "frequency_cm-1": 39, "speed_km_per_s": 4.4, "lifetime_ps": 42, "percent_of_heat": 2.2}, {"branch": 3, "at": "q = (1/11, 0, 0)", "equivalent_wavevectors": 4, "frequency_cm-1": 31, "speed_km_per_s": 5.4, "lifetime_ps": 39, "percent_of_heat": 2.1}, {"branch": 2, "at": "q = (2/11, 1/11, 1/13)", "equivalent_wavevectors": 16, "frequency_cm-1": 39, "speed_km_per_s": 3.6, "lifetime_ps": 26, "percent_of_heat": 1.6}, {"branch": 3, "at": "q = (1/11, 0, 2/13)", "equivalent_wavevectors": 8, "frequency_cm-1": 36, "speed_km_per_s": 4.4, "lifetime_ps": 30, "percent_of_heat": 1.4}, {"branch": 3, "at": "q = (1/11, 1/11, 2/13)", "equivalent_wavevectors": 8, "frequency_cm-1": 42, "speed_km_per_s": 4.0, "lifetime_ps": 37, "percent_of_heat": 1.4}, {"branch": 3, "at": "q = (1/11, 1/11, 0)", "equivalent_wavevectors": 4, "frequency_cm-1": 38, "speed_km_per_s": 4.5, "lifetime_ps": 42, "percent_of_heat": 1.4}], "heat_capacity_weighted_anharmonic_linewidth_percent_of_frequency": 1.4, "cubic_forces_at_classical_thermal_displacements_percent_of_harmonic": 17, "four_phonon_percent_of_heat_carrying_phonons_scattering": 9, "tunnelling_percent_of_conductivity": 2}, "structure": {"cell": {"a": 5.36, "c": 5.166}, "sites": [["Cu", "2e", 0.5, 0, 0], ["Mo", "1a", 0, 0, 0], ["S", "4n", 0.2404, 0.2404, 0.2494]], "relaxed_in": "r²SCAN+rVV10", "starting_structure": "a calculated one from the Alexandria database"}, "ground_state": {"method": "r²SCAN+rVV10", "program": "dft", "energy_above_hull_meV_per_atom": 75, "magnetic_order": "none"}, "notes_on_the_results": {"notes": ["The conductivity would be 11% higher without four-phonon scattering, and 3% lower in the relaxation-time approximation.", "Our own correction for the longest sound waves, which phono3py's mesh samples poorly, gives 7% of the conductivity.", "The grains' walls are taken to scatter every phonon. The conductivity in grains includes 0.15 W/(m K) of tunnelling, which was calculated again with the walls' scattering added to the modes' widths. The values by axis within one grain include tunnelling.", "By the fitted force constants, the lowest optical mode at Γ is 98 cm⁻¹, moving the atoms mostly along c, with 82% of its kinetic energy on Cu and 18% on S; and the lowest mode of the waves that double the cell, at Z, is 32 cm⁻¹, moving the atoms mostly perpendicular to c, with 40% of its kinetic energy on Cu, 35% on S and 26% on Mo. Under 40 cm⁻¹ the fit can be off by tens of cm⁻¹, and can hide a weak instability. A mode can be low because its atoms are heavy, so these shares needn't show which atom is held most loosely.", "A separate calculation of its harmonic spectrum, by frozen waves, found no imaginary mode at its own wavevectors.", "The remaining notes are on the crystal's structure and ground state.", "Another structure of this formula, one built by analogy with a form of Cu₂WS₄, in space group I-42m, lies 7 meV per atom below the crystal."]}, "run_times": {"this_property": ["Drawing of randomly displaced supercells: 1 s on 4 vCPUs (AMD EPYC).", "r²SCAN+rVV10 single point, 116 runs: from 6 s (28 atoms, 12 k-points) to 17 s (35 atoms, 18 k-points) on 16 vCPUs (AMD EPYC), summing to 19 min.", "r²SCAN+rVV10 single point, 36 runs (21 atoms): from 13 s to 20 s (both of those: 18 k-points) on 4 vCPUs (AMD EPYC), summing to 10 min.", "r²SCAN DFPT permittivity and Born charges with their ground state (7 atoms, 96 k-points, further k-points of its own for the field's response): 29 s on 4 vCPUs (AMD EPYC).", "phono3py and FourPhonon, phonon Boltzmann transport with three-phonon scattering and randomly sampled four-phonon processes, after a fit of force constants to given forces (7 atoms, 1,573 three-phonon q-points): 2.9 min on 16 vCPUs (AMD EPYC).", "Together these used 6.5 vCPU-hours."]}}